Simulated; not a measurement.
{"formula": "Cs3Al2Sb3", "space_group": "P2_1/m", "property": "point defect", "of": {"defect": "interstitial H"}, "method": {"name": "r²SCAN+rVV10 supercell at one k-point, searched from several starting structures in PBEsol, corrected for its size, and set against HSE06's band edges", "program": "VASP 6.6.1, with our DFT code for the band edges and the permittivity, and pydefect 0.10.1 for the correction", "known_error": "Hydrogen's levels were 0.07 eV from measured ones on average in eight semiconductors; formation energies were 0.5 eV off for Schottky and Frenkel pairs, nearly all in halides, and a like calculation of neutral oxygen vacancies was 0.8 eV off."}, "notes": ["Charges from +1 to −1 were calculated, in a supercell of 48 atoms whose images lie 10.7 Å apart. There, at one mean-value k-point, away from Γ, VASP relaxed eleven defect structures with PBEsol, and then, with r²SCAN+rVV10, the best at each charge that the defect held. A relaxation stops, often at its first step in the second functional, once it is predicted to gain under 4 meV more in the first or 8 meV in the second, and that gain is counted. One that runs out of steps may have up to 50 meV left. The size correction (after Kumagai and Oba) uses a static permittivity of 9.7 to 15.3 by axis.", "H₂ is taken as no richer than at 1000 K and 1 bar, and all else is at 0 K.", "Only its likeliest places were calculated, so a lower one may have been missed. Only the nearest neighbours are listed, so longer bonds may be left out.", "The remaining notes are on the crystal's structure and ground state.", "Without spin–orbit coupling, a narrow gap in r²SCAN+rVV10 of a compound of Sb, Te, Hg or Tl can be too wide as well as too narrow."], "structure": {"cell": {"a": 8.562, "b": 6.374, "c": 11.609, "beta": 109.52}, "sites": [["Cs", "2e", 0.0352, 0.25, 0.1455], ["Cs", "2e", 0.3499, 0.25, 0.9416], ["Cs", "2e", 0.9632, 0.25, 0.5973], ["Al", "4f", 0.4886, 0.4992, 0.3476], ["Sb", "2e", 0.3171, 0.25, 0.4629], ["Sb", "2e", 0.6812, 0.25, 0.2682], ["Sb", "2e", 0.718, 0.25, 0.8219]], "relaxed_in": "r²SCAN+rVV10", "starting_structure": "a guess, made by putting other elements into another crystal's structure, and relaxing or resizing it with learned potentials"}, "values": {"host_band_gap_eV": 1.26, "stable_charges": [1, -1], "transition_levels": [{"charges": "+1/-1", "above_valence_band_eV": 0.71, "below_conduction_band_eV": 0.55}], "formation_energy_with_fermi_level_at_valence_band_top_eV": {"+1": 0.62, "-1": 2.05}, "formation_energy_with_fermi_level_in_mid_gap_eV": 1.25, "growth_for_these_energies": {"favours_the_defect": "most", "chemical_potentials_from_elements_at_0_K_eV": {"H": -0.71}, "in_equilibrium_with": ["H₂ gas at 1000 K and 1 bar"]}}, "ground_state": {"method": "r²SCAN+rVV10", "program": "our DFT code", "energy_above_hull_meV_per_atom": 0, "magnetic_order": "none"}, "notes_on_the_results": {"notes": ["Aligned by the mean electrostatic potential, HSE06's valence-band top lies 0.21 eV below r²SCAN+rVV10's, and its conduction-band bottom 0.07 eV above r²SCAN+rVV10's, whose gap is 0.98 eV with the supercell's settings. These values leave out spin–orbit coupling, which narrows the ground state's gap by 0.02 eV. Unless it is said below, a deep level stays put while those edges move, so its depth changes by that edge's shift.", "The level (+1/−1) takes more than one electron at once (negative U), and there the charge 0 lies 0.50 eV higher by a hydrogen-like estimate.", "At a charge of +1, it has 1 Sb at 1.74 Å. At a charge of −1, it has 2 Al at 1.82 Å and 1 Cs at 2.67 Å."]}, "run_times": {"this_property": ["Our DFT code, r²SCAN single point (16 atoms, 18 k-points): 5 s on 4 vCPUs (AMD EPYC).", "Our DFT code, r²SCAN single point (16 atoms, 72 k-points): 6 s on 16 vCPUs (AMD EPYC).", "Our DFT code, r²SCAN single point with band energies, 2 runs (16 atoms, 18 k-points): 6 s (bands at 27 k-points) and 8 s (bands at 56 k-points) on 16 vCPUs (AMD EPYC).", "Our DFT code, r²SCAN single point with band energies (16 atoms, 36 k-points, bands at 4 k-points): 10 s on 4 vCPUs (AMD EPYC).", "Our DFT code, HSE06 single point with band energies (16 atoms, 24 k-points, bands at 4 k-points): 1.8 min on 32 vCPUs (AMD EPYC).", "Our DFT code, r²SCAN DFPT Γ-point phonons, permittivity and Born charges with their ground state (16 atoms, 36 k-points, further k-points of its own for the field's response): 71 s on 16 vCPUs (AMD EPYC).", "pydefect, finite-size charge corrections, 11 runs: 2 s each on 4 vCPUs (AMD EPYC), summing to 22 s.", "Its runs, timed or not, include those on the perfect crystal, and any on an element, but not those behind its hull of competing phases."]}}